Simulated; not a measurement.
{"formula": "CuMg2Cl6", "space_group": "C2/m", "property": "Bader charges", "method": {"name": "r²SCAN+U+rVV10 (U = 3 eV on Cu), with Bader's analysis of the density", "program": "our DFT code", "known_error": "In our tests on over 100 crystals, our DFT code's and VASP's mean charges of an element differed by 0.01 e in the median, and by about 0.3 e at most, in perchlorates, where our DFT code's match a calculation with all the electrons."}, "notes": ["Sites are numbered by element in the order of the structure's list, and are given only where an element's atoms differ by 0.05 e or more.", "A Bader charge is not an oxidation state: in a salt it's usually smaller, and in an alloy it also counts how the atoms share the space.", "Our own script averages the atoms' charges, and gives any maximum of the density on a bond between two like atoms of a non-metal or metalloid to those atoms.", "The remaining notes are on the crystal's structure and ground state.", "In our tests on five chlorides and bromides, the gap in r²SCAN with a U was up to 1.5 eV too narrow.", "r²SCAN+U+rVV10 can choose the wrong magnetic order, or give one to a crystal that really has none."], "caution": "The crystal's structure or ground state is in some doubt; see the notes after the results.", "values": {"mean_charges_e": {"Cu": 1.05, "Mg": 1.74, "Cl": -0.75}, "charges_of_unlike_sites_e": {"Cl1": -0.71, "Cl2": -0.87, "Cl3": -0.69}, "mean_basin_volumes_Å3": {"Cu": 10.4, "Mg": 5.4, "Cl": 28.8}}, "structure": {"cell": {"a": 13.17, "b": 3.638, "c": 8.42, "beta": 106.05}, "sites": [["Cu", "2a", 0, 0, 0], ["Mg", "4i", 0.3284, 0, 0.6774], ["Cl", "4i", 0.0328, 0, 0.283], ["Cl", "4i", 0.3066, 0, 0.3734], ["Cl", "4i", 0.365, 0, 0.9744]], "relaxed_in": "r²SCAN+U+rVV10 (U = 3 eV on Cu)", "starting_structure": "a calculated one from the Alexandria database"}, "ground_state": {"method": "r²SCAN+U+rVV10", "program": "our DFT code", "energy_above_hull_meV_per_atom": 27, "magnetic_order": "antiferromagnetic", "kind_of_order_is_decided_in_this_method": false}, "notes_on_the_results": {"notes": ["The remaining notes are on the crystal's structure and ground state.", "Started from a learned potential's guess instead, DFT relaxes the crystal into another form, with space group P-1 and 21.76 Å³ per atom, which is 12 meV per atom lower, and which the energy above the hull doesn't count.", "The magnetic order is undecided, since the lowest states are too close to rank with confidence."]}, "run_times": {"this_property": ["Our DFT code, r²SCAN+U+rVV10 single point with Bader charges (18 atoms, 120 k-points, spin-polarised): 57 s on 16 vCPUs (Intel Xeon)."]}}